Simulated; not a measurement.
{"formula": "Mo3CoB3", "space_group": "Cmcm", "property": "surface energy and work function", "of": {"face": "(0 0 1)", "termination": "half a plane of Co, with MoB at 1.13 Å beneath it as cut"}, "method": {"name": "r²SCAN on a slab", "program": "dft", "known_error": "In our r²SCAN tests, work functions were 0.2 eV too low on average and up to 0.7 (37 faces of 16 crystals), and five elements' mean surface energies within 21% of measurement; compounds' are untested."}, "notes": ["The slab has no spin, so any moment that Co would take up at the face is left out.", "The surface stress is rough: in our test on one face of a metal, it went from 0.8 to 1.9 N/m with the mesh and the thickness.", "The cut leaves half of one plane on each side, and a face that ends in a whole plane can have very different values.", "The cut breaks 30.1 Mo–Co (2.64 to 2.68 Å), 15.1 Co–B (2.05 Å), 15.1 Mo–B (2.49 Å) and 15.1 Mo–Mo (2.86 Å) bonds per nm², for the two new faces together.", "The slab is bare and stoichiometric. A learned potential (PET-OMat) chose its cut and starting positions, from which r²SCAN relaxed it. A reconstruction may have been missed, and no other thickness was tried."], "values": {"surface_energy_J_per_m2": 3.72, "work_function_eV": 4.58, "tensile_surface_stress_averaged_over_directions_N_per_m": 3.5, "outer_atoms_move_out_from_slab_middle_A": {"Co": -0.2}}, "structure": {"cell": {"a": 3.152, "b": 8.424, "c": 10.732}, "sites": [["Mo", "4c", 0, 0.0006, 0.25], ["Mo", "8f", 0, 0.2879, 0.107], ["Co", "4a", 0, 0, 0], ["B", "4c", 0, 0.7063, 0.25], ["B", "8f", 0, 0.4147, 0.6027]], "relaxed_in": "r²SCAN", "starting_structure": "a calculated one from the Materials Project", "slab": {"atoms": 28, "thickness_A": 10.7, "surface_cell": {"a": 4.5, "b": 6.3, "gamma": 110.5}}}, "ground_state": {"method": "r²SCAN", "program": "dft", "energy_above_hull_meV_per_atom": 0, "magnetic_order": "none"}, "notes_on_the_results": {"notes": ["Another cut of this face gives 3.7 J/m², as the mean of its two sides."]}, "run_times": {"this_property": ["The learned potential PET-OMat, first guess at the structure, which DFT may not use (14 atoms): 11 s on 4 vCPUs (Intel Xeon).", "The learned potential PET-OMat, screening and relaxations of candidate slabs, 4 runs: from 27 s (at most 112 atoms, 1 face) to 3.5 min (at most 112 atoms, 13 faces) on 16 vCPUs, summing to 5.3 min.", "r²SCAN relaxation in a fixed cell, 4 runs (cell with vacuum): from 26 s (14 atoms, 144 k-points, 5 steps) to 2.8 min (98 atoms, 20 k-points, 7 steps) on 16 vCPUs (AMD EPYC), summing to 5.7 min.", "r²SCAN single point, 8 runs: from 21 s (14 atoms, 1,764 k-points) to 2.9 min (98 atoms, 42 k-points, cell with vacuum) on 16 vCPUs (AMD EPYC), summing to 7.7 min.", "Together these used 5.0 vCPU-hours.", "These runs were for 4 cuts of its faces together."]}}